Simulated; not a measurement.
{"formula": "LaAcPd2P2", "space_group": "P-3m1", "property": "relaxed structure and formation energy", "method": {"name": "r²SCAN", "program": "dft", "known_error": "On compounds other than oxides and halides in our tests, it missed measured formation enthalpies by 0.06 eV per atom and volumes by 1.6% on average."}, "notes": ["A learned potential took the relaxation's first steps, and DFT finished it. No distortion of lower symmetry was looked for, except any that an order of spins or orbitals brings, so the crystal may be unstable against one.", "The values with spin–orbit coupling rest on a further run, with no atom moved. All the others leave it out.", "The hull is built from a list of measured and predicted phases of these elements, in the same method. Most of those were relaxed by a learned potential and then loosely by DFT, which in a few left the potential's cell as it was.", "In our tests the cohesive energies of 22 transition metals missed by 0.4 eV per atom on average, and a compound carries its elements' errors in proportion.", "The states at the Fermi level are averaged over about 0.1 eV.", "Our list of phases has no other structure of this formula, so none was compared.", "Actinium has no stable isotope, so this crystal is radioactive."], "structure": {"cell": {"a": 4.32, "c": 8.153}, "sites": [["La", "1a", 0, 0, 0], ["Ac", "1b", 0, 0, 0.5], ["Pd", "2d", "1/3", "2/3", 0.2432], ["P", "2d", "1/3", "2/3", 0.7594]], "relaxed_in": "r²SCAN", "before_relaxation": {"source": "a calculated one from the Alexandria database", "space_group": "P-3m1", "cell": {"a": 4.324, "c": 8.157}, "sites": [["La", "1a", 0, 0, 0], ["Ac", "1b", 0, 0, 0.5], ["Pd", "2d", "1/3", "2/3", 0.2442], ["P", "2d", "1/3", "2/3", 0.7609]]}}, "values": {"formation_energy_eV_per_atom": -1.413, "energy_above_hull_meV_per_atom": 1, "cohesive_energy_eV_per_atom": 5.15, "band_gap_eV": 0.0, "states_at_fermi_level_per_eV_per_atom": 0.14, "unenhanced_sommerfeld_coefficient_mJ_per_K2_per_mol_of_atoms": 0.32, "density_g_per_cm3": 8.08, "volume_Å3_per_atom": 21.96, "magnetic_order": "none", "formation_energy_with_spin_orbit_eV_per_atom": -1.411, "band_gap_with_spin_orbit_eV": 0.0, "states_at_fermi_level_with_spin_orbit_per_eV_per_atom": 0.14, "dimensions_of_bonding": 3, "is_polar": false, "nearest_neighbours_Å": {"Pd–P": 2.49, "La–P": 3.17, "Ac–Pd": 3.26}, "neighbours": {"La": "6 P at 3.17 Å, 6 Pd at 3.19 Å and 2 Ac at 4.08 Å [LaP₆ octahedron, angles 86 to 94°]", "Ac": "6 Pd at 3.26 Å, 6 P at 3.27 Å and 2 La at 4.08 Å [AcP₆ octahedron, angles 83 to 97°]", "Pd": "3 P at 2.49 Å, 3 La at 3.19 Å and 3 Ac at 3.26 Å [PdP₃ trigonal plane]", "P": "3 Pd at 2.49 Å, 3 La at 3.17 Å and 3 Ac at 3.27 Å"}, "lowest_mixture_of_other_formulas": [{"formula": "AcPdP", "space_group": "P6_3/mmc", "share_of_atoms": 0.5, "formation_energy_eV_per_atom": -1.386, "structure_is_by_analogy": true}, {"formula": "LaPdP", "space_group": "P6_3/mmc", "share_of_atoms": 0.5, "formation_energy_eV_per_atom": -1.442, "structure_is_from": "the Materials Project"}], "energy_above_that_mixture_meV_per_atom": 1}, "notes_on_the_results": {"notes": ["Through its 6 P, La shares faces with 2 Ac, edges with 6 La and 6 Pd, and corners with 12 Ac and 6 Pd. Through its 6 P, Ac shares faces with 2 La, edges with 6 Ac and 6 Pd, and corners with 12 La and 6 Pd. Through its 3 P, Pd shares edges with 3 La and 3 Ac, and corners with 3 La, 3 Ac and 6 Pd (Pd–P–Pd 120°).", "The formation energy is relative to double hcp La, fcc Ac, fcc Pd (ferromagnetic in r²SCAN, unlike the real metal; the moments lower that metal by about 10 meV per Pd atom) and black P (measured enthalpies usually start from red P or else from white P, which lies higher).", "The relaxed crystal is itself among the listed phases, one from Alexandria.", "No lower state came from starting with parallel spins.", "It has no gap, as the valence and conduction bands overlap, by at least 0.64 eV.", "With spin–orbit coupling it has no gap, as the valence and conduction bands overlap by at least 0.61 eV. Without it there is none, as they overlap by at least 0.64 eV. The two overlaps come from different k-points, so a change in them needn't all be the coupling's."]}, "run_times": {"relaxation_and_ground_state": ["The learned potential PET-MAD, first guess at the structure, which DFT may not use (6 atoms): 14 s on 4 vCPUs (Intel Xeon).", "r²SCAN single point, 5 runs (6 atoms): from 21 s (81 k-points, spin-polarised) to 57 s (288 k-points, spin-polarised, light settings) on 4 vCPUs (Intel Xeon), summing to 3.1 min.", "r²SCAN relaxation (6 atoms, 375 k-points, 6 steps): 1.9 min on 4 vCPUs (Intel Xeon).", "r²SCAN single point with band energies, 2 runs (6 atoms, 405 k-points): 25 s (bands at 9 k-points) and 39 s (bands at 208 k-points) on 4 vCPUs (Intel Xeon).", "r²SCAN single point with band energies (6 atoms, 405 k-points, bands at 717 k-points): 29 s on 16 vCPUs (Intel Xeon).", "r²SCAN single point with density of states (6 atoms, 196 k-points, 1,568-point k-mesh for the density of states): 31 s on 4 vCPUs (Intel Xeon).", "r²SCAN+SOC single point with density of states (6 atoms, 196 k-points, 1,568-point k-mesh for the density of states): 2.0 min on 16 vCPUs (Intel Xeon).", "r²SCAN+SOC single point with band energies (6 atoms, 196 k-points, bands at 10 k-points): 91 s on 4 vCPUs (Intel Xeon).", "Together these used 74 vCPU-minutes."]}}